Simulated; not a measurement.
{"series": "Core levels after a step on bare Cu(111): MMe₃ dissociates at its bond to Me", "what_changes": "the central atom M", "about": "These values are gathered from the members' own records, and the series may have further members that aren't given here. A pair of members is compared in the methods that have both. The methods disagree on it if two put it in opposite orders, each by more than any stated margin, and it's otherwise too close to tell if one is within that margin. Signs are counted likewise. A percentage is null where the mean size is within the margin. Agreement between methods doesn't show that they're right.", "quantities": [{"quantity": "C 1s binding energy from the Fermi level, in eV", "methods_and_checks": ["Plane-wave PAW DFT in VASP 6.6.1, as the difference of total energies with and without a core hole, corrected on a surface for the hole's periodic images. Each functional takes the same structure, which r²SCAN+rVV10 in our DFT code relaxed, mostly from a learned potential's proposal. Each element's binding energies are tied to one measured line, so the functionals' agreement on their size shows little, and it's their changes between members that test them. The runs have a frozen core, and on our test molecules r²SCAN's 2p shifts of Al, Si, P and S were on average 6 to 7% larger than all-electron PySCF's, by up to 0.6 eV, and some metals' were off by as large a share or more. A small shift whose initial- and final-state parts nearly cancel can be off by a larger one. A member with unlike atoms of an element gives the sort that its note names. Unless the quantity names an element, that atom can be of another element from one member to the next, as the one that binds comes first. Outside metals each face has its own zero, its vacuum level, so a change of binding energy between faces includes that of their potentials, and spectra wouldn't show it as it stands. Members can differ in their site and coverage, and their own records have the known errors."], "members": [{"member": "Al (monomer)", "note": "1s of C in CH3, bonded to 3 H, and to 3 Cu of the surface; its sort is unchecked against measurements", "r²SCAN": 283.6, "RPBE": 283.7, "PBEsol": 283.75}, {"member": "In", "note": "1s of C in CH3, bonded to 3 H, and to 3 Cu of the surface; its sort is unchecked against measurements", "r²SCAN": 283.59, "RPBE": 283.7, "PBEsol": 283.74}], "agreement": {"margin": 0.1, "all methods": {"on_each_member's_sign": {"agree": 2, "disagree": 0}, "on_each_pair's_order": {"agree": 0, "disagree": 0, "too_close_to_tell": 1}}, "RPBE against r²SCAN": {"on_each_member's_sign": {"agree": 2, "disagree": 0}, "on_each_pair's_order": {"agree": 0, "disagree": 0, "too_close_to_tell": 1}, "mean_difference": 0.105, "mean_absolute_difference_as_percent_of_the_mean_size": 0.0, "mean_absolute_difference_in_changes_between_members_as_percent_of_their_mean_size": null}, "PBEsol against r²SCAN": {"on_each_member's_sign": {"agree": 2, "disagree": 0}, "on_each_pair's_order": {"agree": 0, "disagree": 0, "too_close_to_tell": 1}, "mean_difference": 0.15, "mean_absolute_difference_as_percent_of_the_mean_size": 0.1, "mean_absolute_difference_in_changes_between_members_as_percent_of_their_mean_size": null}}}, {"quantity": "shift from the substrate's own line, of a surface atom that the species has changed, in eV", "methods_and_checks": ["Plane-wave PAW DFT in VASP 6.6.1, as the difference of total energies with and without a core hole, corrected on a surface for the hole's periodic images. Each functional takes the same structure, which r²SCAN+rVV10 in our DFT code relaxed, mostly from a learned potential's proposal. Each element's binding energies are tied to one measured line, so the functionals' agreement on their size shows little, and it's their changes between members that test them. The runs have a frozen core, and on our test molecules r²SCAN's 2p shifts of Al, Si, P and S were on average 6 to 7% larger than all-electron PySCF's, by up to 0.6 eV, and some metals' were off by as large a share or more. A small shift whose initial- and final-state parts nearly cancel can be off by a larger one. A member with unlike atoms of an element gives the sort that its note names. Unless the quantity names an element, that atom can be of another element from one member to the next, as the one that binds comes first. Outside metals each face has its own zero, its vacuum level, so a change of binding energy between faces includes that of their potentials, and spectra wouldn't show it as it stands. Members can differ in their site and coverage, and their own records have the known errors."], "members": [{"member": "Al (monomer)", "note": "2p3/2 of surface Cu bonded to 9 Cu, and to C of the species; its sort is unchecked against measurements", "r²SCAN": -0.18, "RPBE": -0.17, "PBEsol": -0.17}, {"member": "In", "note": "2p3/2 of surface Cu bonded to 9 Cu, and to C of the species; its sort is unchecked against measurements", "r²SCAN": -0.18, "RPBE": -0.17, "PBEsol": -0.16}], "agreement": {"margin": 0.1, "all methods": {"on_each_member's_sign": {"agree": 2, "disagree": 0}, "on_each_pair's_order": {"agree": 0, "disagree": 0, "too_close_to_tell": 1}}, "RPBE against r²SCAN": {"on_each_member's_sign": {"agree": 2, "disagree": 0}, "on_each_pair's_order": {"agree": 0, "disagree": 0, "too_close_to_tell": 1}, "mean_difference": 0.01, "mean_absolute_difference_as_percent_of_the_mean_size": 5.6, "mean_absolute_difference_in_changes_between_members_as_percent_of_their_mean_size": null}, "PBEsol against r²SCAN": {"on_each_member's_sign": {"agree": 2, "disagree": 0}, "on_each_pair's_order": {"agree": 0, "disagree": 0, "too_close_to_tell": 1}, "mean_difference": 0.015, "mean_absolute_difference_as_percent_of_the_mean_size": 8.3, "mean_absolute_difference_in_changes_between_members_as_percent_of_their_mean_size": null}}}]}